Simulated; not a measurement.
{"formula": "SrCa8Sb6", "space_group": "R-3", "property": "band gap under pressure", "method": {"name": "r²SCAN+rVV10, from cells of slightly less and more volume with the shape and atoms relaxed, at 0 K", "program": "dft", "known_error": "In our tests of r²SCAN on nine mostly stiff crystals without moments, the gap's dE/d ln V was on average 1.0 eV from the measured one and its dE/dP 7 meV per GPa, though a soft crystal's error per GPa can be many times that."}, "notes": ["The slopes leave out spin–orbit coupling, which can change them.", "The remaining notes are on the crystal's structure and ground state.", "The gap in r²SCAN+rVV10 is typically 20 to 30% too narrow, by our tests."], "structure": {"cell": {"a": 8.846, "c": 22.796}, "sites": [["Sr", "3a", 0, 0, 0], ["Ca", "6c", 0, 0, 0.3331], ["Ca", "18f", 0.0011, 0.3322, 0.1151], ["Sb", "18f", 0.0009, 0.3378, 0.924]], "relaxed_in": "r²SCAN+rVV10", "starting_structure": "a calculated one from the Alexandria database"}, "values": {"gap_slope_with_pressure_meV_per_GPa": -119, "gap_slope_with_log_volume_eV": 3.69, "least_direct_gap_slope_with_log_volume_eV": 3.4, "hydrostatic_bulk_modulus_GPa": 31.0}, "ground_state": {"method": "r²SCAN+rVV10", "program": "dft", "energy_above_hull_meV_per_atom": 25, "band_gap_eV": 1.3, "band_gap_with_spin_orbit_eV": 1.25, "magnetic_order": "none"}, "notes_on_the_results": {"notes": ["With 2% less and more volume (steps of 0.02 in ln V), and the shape and atoms relaxed, the pressure changes by +0.62 and −0.61 GPa, which is a bulk modulus of 31.0 GPa. Each 1% of volume changes a by 0.10% and c by 0.80%.", "The r²SCAN+rVV10 gap changes by −74 meV when squeezed and by +74 meV when stretched, so dE/d ln V is 3.69 eV and dE/dP is −119.3 meV per GPa.", "The least direct gap changes by −70 meV when squeezed and by +66 meV when stretched, so its dE/d ln V is 3.40 eV and its dE/dP is −109.9 meV per GPa."]}, "run_times": {"this_property": ["r²SCAN+rVV10 relaxation in a fixed cell, 7 runs (15 atoms, 98 k-points): from 10 s (1 step) to 23 s (3 steps) on 16 vCPUs, summing to 1.9 min.", "r²SCAN+rVV10 single point with band energies, 3 runs (15 atoms, 25 k-points, bands at 32 k-points): 10 to 15 s each on 16 vCPUs, summing to 37 s.", "Together these used 41 vCPU-minutes."]}}